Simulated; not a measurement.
{"series": "Ions by the loss of F from MF3Cl, in the gas", "what_changes": "the central atom, M", "about": "These values are gathered from the members' own records, and the series may have further members that aren't given here. A pair of members is compared in the methods that have both. The methods disagree on it if two put it in opposite orders, each by more than any stated margin, and it's otherwise too close to tell if one is within that margin. Signs are counted likewise. A percentage is null where the mean size is within the margin. Agreement between methods doesn't show that they're right.", "quantities": [{"quantity": "the threshold at 0 K of dissociative attachment, with the electron on what is lost, in eV", "methods_and_checks": ["A threshold is the least energy that an electron has to bring for the parts at rest, with no barrier or resonance calculated, and a negative one means that the step gives out energy. Single points in PySCF, in a triple-zeta basis with diffuse functions (quadruple zeta for CCSD(T)), on ωB97X-D3(BJ) structures, with a shared spin–orbit shift and, unless the value is vertical, zero-point energy. A member may never have been made. Each ion has the lowest form that any start reached. Other isomers weren't searched for, and may lie lower. Thresholds of attachment aren't checked against measurements."], "members": [{"member": "e⁻ + TiF3Cl → TiF2Cl + F⁻", "ωB97M-V": 2.1, "PBE0-D3(BJ)": 2.25, "r²SCAN-D4": 2.62, "B2GP-PLYP-D3(BJ)": 2.25, "CCSD(T)": 2.32}, {"member": "e⁻ + ZrF3Cl → ZrF2Cl + F⁻", "ωB97M-V": 3.29, "PBE0-D3(BJ)": 3.28, "r²SCAN-D4": 3.36, "B2GP-PLYP-D3(BJ)": 3.28, "CCSD(T)": 3.32}, {"member": "e⁻ + HfF3Cl → HfF2Cl + F⁻", "ωB97M-V": 3.58, "PBE0-D3(BJ)": 3.53, "r²SCAN-D4": 3.61, "B2GP-PLYP-D3(BJ)": 3.54, "CCSD(T)": 3.58}, {"member": "e⁻ + TaF3Cl → TaF2Cl + F⁻", "ωB97M-V": 2.38, "PBE0-D3(BJ)": 2.54, "r²SCAN-D4": 2.68, "B2GP-PLYP-D3(BJ)": 2.41, "CCSD(T)": 2.33}, {"member": "e⁻ + MoF3Cl → MoF2Cl + F⁻", "ωB97M-V": 1.2, "PBE0-D3(BJ)": 1.28, "r²SCAN-D4": 1.5, "B2GP-PLYP-D3(BJ)": 1.22, "CCSD(T)": 1.17}, {"member": "e⁻ + WF3Cl → WF2Cl + F⁻", "note": "The triplet of WF3Cl lies too close to its singlet to be sure of its spin.", "ωB97M-V": 1.85, "PBE0-D3(BJ)": 1.69, "r²SCAN-D4": 2.02, "B2GP-PLYP-D3(BJ)": 1.83, "CCSD(T)": 1.8}, {"member": "e⁻ + RuF3Cl → RuF2Cl + F⁻", "note": "The singlet of RuF3Cl lies too close to its quintet to be sure of its spin.", "ωB97M-V": -0.36, "PBE0-D3(BJ)": -0.09, "r²SCAN-D4": 0.36, "B2GP-PLYP-D3(BJ)": -0.22, "CCSD(T)": -0.18}, {"member": "e⁻ + IrF3Cl → IrF2Cl + F⁻", "ωB97M-V": 0.03, "PBE0-D3(BJ)": 0.26, "r²SCAN-D4": 0.66, "B2GP-PLYP-D3(BJ)": 0.07, "CCSD(T)": 0.06}, {"member": "e⁻ + CF3Cl → CF2Cl + F⁻", "ωB97M-V": 1.96, "PBE0-D3(BJ)": 1.87, "r²SCAN-D4": 1.8, "B2GP-PLYP-D3(BJ)": 1.77, "CCSD(T)": 1.91}, {"member": "e⁻ + SiF3Cl → SiF2Cl + F⁻", "ωB97M-V": 3.57, "PBE0-D3(BJ)": 3.4, "r²SCAN-D4": 3.44, "B2GP-PLYP-D3(BJ)": 3.47, "CCSD(T)": 3.63}, {"member": "e⁻ + GeF3Cl → GeF2Cl + F⁻", "ωB97M-V": 1.83, "PBE0-D3(BJ)": 1.82, "r²SCAN-D4": 1.83, "B2GP-PLYP-D3(BJ)": 1.87, "CCSD(T)": 2.03}, {"member": "e⁻ + SnF3Cl → SnF2Cl + F⁻", "ωB97M-V": 1.22, "PBE0-D3(BJ)": 1.18, "r²SCAN-D4": 1.21, "B2GP-PLYP-D3(BJ)": 1.17, "CCSD(T)": 1.36}, {"member": "e⁻ + SF3Cl → SF2Cl + F⁻", "ωB97M-V": 0.46, "PBE0-D3(BJ)": 0.37, "r²SCAN-D4": 0.37, "B2GP-PLYP-D3(BJ)": 0.27, "CCSD(T)": 0.42}], "agreement": {"margin": 0.05, "all methods": {"on_each_member's_sign": {"agree": 11, "disagree": 1, "too_close_to_tell": 1}, "on_each_pair's_order": {"agree": 70, "disagree": 5, "too_close_to_tell": 3}}, "PBE0-D3(BJ) against ωB97M-V": {"on_each_member's_sign": {"agree": 12, "disagree": 0, "too_close_to_tell": 1}, "on_each_pair's_order": {"agree": 74, "disagree": 0, "too_close_to_tell": 4}, "mean_difference": 0.0208, "mean_absolute_difference_as_percent_of_the_mean_size": 6.3, "mean_absolute_difference_in_changes_between_members_as_percent_of_their_mean_size": 11.4}, "r²SCAN-D4 against ωB97M-V": {"on_each_member's_sign": {"agree": 11, "disagree": 1, "too_close_to_tell": 1}, "on_each_pair's_order": {"agree": 71, "disagree": 2, "too_close_to_tell": 5}, "mean_difference": 0.181, "mean_absolute_difference_as_percent_of_the_mean_size": 13.1, "mean_absolute_difference_in_changes_between_members_as_percent_of_their_mean_size": 22.7}, "B2GP-PLYP-D3(BJ) against ωB97M-V": {"on_each_member's_sign": {"agree": 12, "disagree": 0, "too_close_to_tell": 1}, "on_each_pair's_order": {"agree": 73, "disagree": 2, "too_close_to_tell": 3}, "mean_difference": -0.0138, "mean_absolute_difference_as_percent_of_the_mean_size": 4.3, "mean_absolute_difference_in_changes_between_members_as_percent_of_their_mean_size": 8.1}, "CCSD(T) against ωB97M-V": {"on_each_member's_sign": {"agree": 12, "disagree": 0, "too_close_to_tell": 1}, "on_each_pair's_order": {"agree": 73, "disagree": 1, "too_close_to_tell": 4}, "mean_difference": 0.0492, "mean_absolute_difference_as_percent_of_the_mean_size": 4.5, "mean_absolute_difference_in_changes_between_members_as_percent_of_their_mean_size": 7.8}}}, {"quantity": "the threshold at 0 K of dissociative ionisation, in eV", "methods_and_checks": ["A threshold is the least energy that an electron has to bring for the parts at rest, with no barrier or resonance calculated, and a negative one means that the step gives out energy. Single points in PySCF, in a triple-zeta basis with diffuse functions (quadruple zeta for CCSD(T)), on ωB97X-D3(BJ) structures, with a shared spin–orbit shift and, unless the value is vertical, zero-point energy. A member may never have been made. Each ion has the lowest form that any start reached. Other isomers weren't searched for, and may lie lower. The check that follows covers only the members that are marked as within it. On 16 measured thresholds of dissociative ionisation (of halomethanes, three hydrides and three carbonyls), ωB97M-V is off by a mean of 0.25 eV (2.1%), which passes the limit of 3% that was set beforehand, as do its trends."], "members": [{"member": "e⁻ + TiF3Cl → TiF2Cl⁺ + F + 2 e⁻", "ωB97M-V": 14.83, "PBE0-D3(BJ)": 14.72, "r²SCAN-D4": 14.83, "B2GP-PLYP-D3(BJ)": 14.8, "CCSD(T)": 14.91}, {"member": "e⁻ + ZrF3Cl → ZrF2Cl⁺ + F + 2 e⁻", "ωB97M-V": 14.53, "PBE0-D3(BJ)": 14.4, "r²SCAN-D4": 14.49, "B2GP-PLYP-D3(BJ)": 14.56, "CCSD(T)": 14.61}, {"member": "e⁻ + HfF3Cl → HfF2Cl⁺ + F + 2 e⁻", "ωB97M-V": 14.84, "PBE0-D3(BJ)": 14.7, "r²SCAN-D4": 14.85, "B2GP-PLYP-D3(BJ)": 14.86, "CCSD(T)": 14.89}, {"member": "e⁻ + MoF3Cl → MoF2Cl⁺ + F + 2 e⁻", "ωB97M-V": 13.82, "PBE0-D3(BJ)": 13.74, "r²SCAN-D4": 13.83, "B2GP-PLYP-D3(BJ)": 13.75, "CCSD(T)": 13.77}, {"member": "e⁻ + WF3Cl → WF2Cl⁺ + F + 2 e⁻", "note": "The triplet of WF3Cl lies too close to its singlet to be sure of its spin. The singlet of WF2Cl⁺ lies too close to its triplet to be sure of its spin.", "ωB97M-V": 13.59, "PBE0-D3(BJ)": 13.3, "r²SCAN-D4": 13.56, "B2GP-PLYP-D3(BJ)": 13.51, "CCSD(T)": 13.56}, {"member": "e⁻ + RuF3Cl → RuF2Cl⁺ + F + 2 e⁻", "note": "The singlet of RuF3Cl lies too close to its quintet to be sure of its spin. The triplet of RuF2Cl⁺ lies too close to its quintet to be sure of its spin.", "ωB97M-V": 13.43, "PBE0-D3(BJ)": 13.33, "r²SCAN-D4": 13.53, "B2GP-PLYP-D3(BJ)": 13.29, "CCSD(T)": 13.44}, {"member": "e⁻ + IrF3Cl → IrF2Cl⁺ + F + 2 e⁻", "note": "The doublet of IrF2Cl⁺ lies too close to its quartet to be sure of its spin.", "ωB97M-V": 13.87, "PBE0-D3(BJ)": 13.79, "r²SCAN-D4": 14.01, "B2GP-PLYP-D3(BJ)": 13.74, "CCSD(T)": 13.86}, {"member": "e⁻ + CF3Cl → CF2Cl⁺ + F + 2 e⁻", "note": "It's within the check.", "ωB97M-V": 13.67, "PBE0-D3(BJ)": 13.63, "r²SCAN-D4": 13.65, "B2GP-PLYP-D3(BJ)": 13.63, "CCSD(T)": 13.75}, {"member": "e⁻ + SiF3Cl → SiF2Cl⁺ + F + 2 e⁻", "ωB97M-V": 15.35, "PBE0-D3(BJ)": 15.29, "r²SCAN-D4": 15.41, "B2GP-PLYP-D3(BJ)": 15.37, "CCSD(T)": 15.49}, {"member": "e⁻ + GeF3Cl → GeF2Cl⁺ + F + 2 e⁻", "ωB97M-V": 14.58, "PBE0-D3(BJ)": 14.49, "r²SCAN-D4": 14.63, "B2GP-PLYP-D3(BJ)": 14.61, "CCSD(T)": 14.71}, {"member": "e⁻ + SnF3Cl → SnF2Cl⁺ + F + 2 e⁻", "ωB97M-V": 14.08, "PBE0-D3(BJ)": 13.95, "r²SCAN-D4": 14.11, "B2GP-PLYP-D3(BJ)": 14.07, "CCSD(T)": 14.19}, {"member": "e⁻ + SF3Cl → SF2Cl⁺ + F + 2 e⁻", "ωB97M-V": 11.85, "PBE0-D3(BJ)": 11.82, "r²SCAN-D4": 11.97, "B2GP-PLYP-D3(BJ)": 11.78, "CCSD(T)": 11.82}], "agreement": {"margin": 0.05, "all methods": {"on_each_member's_sign": {"agree": 12, "disagree": 0}, "on_each_pair's_order": {"agree": 61, "disagree": 0, "too_close_to_tell": 5}}, "PBE0-D3(BJ) against ωB97M-V": {"on_each_member's_sign": {"agree": 12, "disagree": 0}, "on_each_pair's_order": {"agree": 62, "disagree": 0, "too_close_to_tell": 4}, "mean_difference": -0.107, "mean_absolute_difference_as_percent_of_the_mean_size": 0.8, "mean_absolute_difference_in_changes_between_members_as_percent_of_their_mean_size": 6.9}, "r²SCAN-D4 against ωB97M-V": {"on_each_member's_sign": {"agree": 12, "disagree": 0}, "on_each_pair's_order": {"agree": 62, "disagree": 0, "too_close_to_tell": 4}, "mean_difference": 0.0358, "mean_absolute_difference_as_percent_of_the_mean_size": 0.4, "mean_absolute_difference_in_changes_between_members_as_percent_of_their_mean_size": 6.9}, "B2GP-PLYP-D3(BJ) against ωB97M-V": {"on_each_member's_sign": {"agree": 12, "disagree": 0}, "on_each_pair's_order": {"agree": 63, "disagree": 0, "too_close_to_tell": 3}, "mean_difference": -0.0392, "mean_absolute_difference_as_percent_of_the_mean_size": 0.4, "mean_absolute_difference_in_changes_between_members_as_percent_of_their_mean_size": 7.0}, "CCSD(T) against ωB97M-V": {"on_each_member's_sign": {"agree": 12, "disagree": 0}, "on_each_pair's_order": {"agree": 62, "disagree": 0, "too_close_to_tell": 4}, "mean_difference": 0.0467, "mean_absolute_difference_as_percent_of_the_mean_size": 0.5, "mean_absolute_difference_in_changes_between_members_as_percent_of_their_mean_size": 7.8}}}, {"quantity": "the threshold at 0 K of dissociative attachment, with the electron on what remains, in eV", "methods_and_checks": ["A threshold is the least energy that an electron has to bring for the parts at rest, with no barrier or resonance calculated, and a negative one means that the step gives out energy. Single points in PySCF, in a triple-zeta basis with diffuse functions (quadruple zeta for CCSD(T)), on ωB97X-D3(BJ) structures, with a shared spin–orbit shift and, unless the value is vertical, zero-point energy. A member may never have been made. Each ion has the lowest form that any start reached. Other isomers weren't searched for, and may lie lower. Thresholds of attachment aren't checked against measurements."], "members": [{"member": "e⁻ + TiF3Cl → TiF2Cl⁻ + F", "note": "CCSD(T) is unsure, since its triples move it by 0.73 eV for this value. The singlet of TiF2Cl⁻ lies too close to its triplet to be sure of its spin.", "ωB97M-V": 3.98, "PBE0-D3(BJ)": 4.06, "r²SCAN-D4": 4.67, "B2GP-PLYP-D3(BJ)": 4.23, "CCSD(T)": 4.33}, {"member": "e⁻ + ZrF3Cl → ZrF2Cl⁻ + F", "ωB97M-V": 5.47, "PBE0-D3(BJ)": 5.49, "r²SCAN-D4": 5.71, "B2GP-PLYP-D3(BJ)": 5.5, "CCSD(T)": 5.42}, {"member": "e⁻ + HfF3Cl → HfF2Cl⁻ + F", "ωB97M-V": 5.62, "PBE0-D3(BJ)": 5.58, "r²SCAN-D4": 5.83, "B2GP-PLYP-D3(BJ)": 5.62, "CCSD(T)": 5.54}, {"member": "e⁻ + MoF3Cl → MoF2Cl⁻ + F", "ωB97M-V": 2.85, "PBE0-D3(BJ)": 2.85, "r²SCAN-D4": 3.18, "B2GP-PLYP-D3(BJ)": 2.89, "CCSD(T)": 2.77}, {"member": "e⁻ + WF3Cl → WF2Cl⁻ + F", "note": "The triplet of WF3Cl lies too close to its singlet to be sure of its spin.", "ωB97M-V": 3.83, "PBE0-D3(BJ)": 3.74, "r²SCAN-D4": 4.12, "B2GP-PLYP-D3(BJ)": 3.83, "CCSD(T)": 3.74}, {"member": "e⁻ + RuF3Cl → RuF2Cl⁻ + F", "note": "CCSD(T) is unsure, since its triples move it by 0.64 eV for this value. The singlet of RuF3Cl lies too close to its quintet to be sure of its spin.", "ωB97M-V": -0.22, "PBE0-D3(BJ)": 0.18, "r²SCAN-D4": 0.82, "B2GP-PLYP-D3(BJ)": -0.01, "CCSD(T)": -0.09}, {"member": "e⁻ + IrF3Cl → IrF2Cl⁻ + F", "note": "The methods disagree on the spin of IrF2Cl⁻: the quartet is lower in r²SCAN-D4, by up to 0.10 eV. The relaxed IrF2Cl⁻ is taken as the doublet in every method.", "ωB97M-V": 0.17, "PBE0-D3(BJ)": 0.51, "r²SCAN-D4": 1.12, "B2GP-PLYP-D3(BJ)": 0.32, "CCSD(T)": 0.25}, {"member": "e⁻ + CF3Cl → CF2Cl⁻ + F", "ωB97M-V": 3.21, "PBE0-D3(BJ)": 3.29, "r²SCAN-D4": 3.21, "B2GP-PLYP-D3(BJ)": 3.18, "CCSD(T)": 3.21}, {"member": "e⁻ + SiF3Cl → SiF2Cl⁻ + F", "ωB97M-V": 4.14, "PBE0-D3(BJ)": 4.1, "r²SCAN-D4": 4.32, "B2GP-PLYP-D3(BJ)": 4.27, "CCSD(T)": 4.34}, {"member": "e⁻ + GeF3Cl → GeF2Cl⁻ + F", "ωB97M-V": 1.32, "PBE0-D3(BJ)": 1.34, "r²SCAN-D4": 1.46, "B2GP-PLYP-D3(BJ)": 1.45, "CCSD(T)": 1.56}, {"member": "e⁻ + SnF3Cl → SnF2Cl⁻ + F", "ωB97M-V": 0.44, "PBE0-D3(BJ)": 0.39, "r²SCAN-D4": 0.52, "B2GP-PLYP-D3(BJ)": 0.36, "CCSD(T)": 0.54}, {"member": "e⁻ + SF3Cl → SF2Cl⁻ + F", "ωB97M-V": 0.3, "PBE0-D3(BJ)": 0.31, "r²SCAN-D4": 0.46, "B2GP-PLYP-D3(BJ)": 0.16, "CCSD(T)": 0.24}], "agreement": {"margin": 0.05, "all methods": {"on_each_member's_sign": {"agree": 11, "disagree": 1}, "on_each_pair's_order": {"agree": 60, "disagree": 5, "too_close_to_tell": 1}}, "PBE0-D3(BJ) against ωB97M-V": {"on_each_member's_sign": {"agree": 11, "disagree": 1}, "on_each_pair's_order": {"agree": 63, "disagree": 2, "too_close_to_tell": 1}, "mean_difference": 0.0608, "mean_absolute_difference_as_percent_of_the_mean_size": 3.7, "mean_absolute_difference_in_changes_between_members_as_percent_of_their_mean_size": 6.3}, "r²SCAN-D4 against ωB97M-V": {"on_each_member's_sign": {"agree": 11, "disagree": 1}, "on_each_pair's_order": {"agree": 60, "disagree": 5, "too_close_to_tell": 1}, "mean_difference": 0.359, "mean_absolute_difference_as_percent_of_the_mean_size": 13.7, "mean_absolute_difference_in_changes_between_members_as_percent_of_their_mean_size": 14.8}, "B2GP-PLYP-D3(BJ) against ωB97M-V": {"on_each_member's_sign": {"agree": 11, "disagree": 0, "too_close_to_tell": 1}, "on_each_pair's_order": {"agree": 63, "disagree": 1, "too_close_to_tell": 2}, "mean_difference": 0.0575, "mean_absolute_difference_as_percent_of_the_mean_size": 3.8, "mean_absolute_difference_in_changes_between_members_as_percent_of_their_mean_size": 5.6}, "CCSD(T) against ωB97M-V": {"on_each_member's_sign": {"agree": 12, "disagree": 0}, "on_each_pair's_order": {"agree": 64, "disagree": 0, "too_close_to_tell": 2}, "mean_difference": 0.0617, "mean_absolute_difference_as_percent_of_the_mean_size": 4.6, "mean_absolute_difference_in_changes_between_members_as_percent_of_their_mean_size": 6.8}}}]}